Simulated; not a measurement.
{"material": "ZrSe₃ on WSi₂N₄", "family": "stacked monolayers of unlike semiconductors", "design": {"first": "WSi2N4", "second": "ZrSe3"}, "what": "The band offsets of one monolayer on another. The barrier for an electron is the second sheet's conduction edge less the first's, and for a hole the first's valence edge less the second's. Where a sheet's two faces are of different elements, the one named last faces the other sheet. A polar sheet's free structure may be given either way up. No sheet's stability was tested. Structures are Cartesian, in Å.", "method": "Each free sheet is relaxed in r²SCAN+rVV10 within its structure type, after a rough relaxation in PBEsol. Its band edges against the vacuum are HSE06's, with r²SCAN's shift by spin–orbit coupling. A slightly strained common cell, relaxed in r²SCAN+rVV10, adds the dipole that joining makes. It stands for a twisted or incommensurate stack, on which the spacing and binding depend. The sheets' mixing of states and screening of each other are left out, as are excitons, and an alloy is one ordered cell. All is in VASP, without spin polarisation.", "check_against_measurements": {"summary": "No barrier for electrons was scored against a measurement in this family. Five between dichalcogenides of Mo, W or Pt were missed by 0.07 eV on average (Baranowski 2017, Li 2021, Catanzaro 2023, Zhao 2024, Zhang 2025). The one that was found for another sheet, from MoS₂ into BN, is converted from two measurements for holes that disagree (Xing 2020, Huberich 2026), and the calculation is 1.3 eV under their mean. The barrier for holes failed its check, mostly through doubtful measurements that it missed by up to 2.8 eV, as from WSe₂ into SnS₂ (Zribi 2019). It was 0.4 to 0.5 eV too small into BN from three dichalcogenides (Ulstrup 2019, Sushko 2020, Magorrian 2022), and 0.4 too large from MoSe₂ into PbI₂ (Xiao 2020). From WS₂ into GaS it is 0.97 eV, against 0.58 for stoichiometric GaS and 0.92 for a sulphur-poor film (Lu 2021). The least change below is a guess from those misses. No binding energy was checked.", "properties": {"barrier for electrons": {"bar": "unchecked", "least_change_taken_as_resolved": "0.6 eV"}}, "failed": {"barrier for holes": "an error in a change of 1.12 eV, against a bar of 0.35 and 1.07 for predicting no change, mostly through three doubtful measurements among nine"}}, "caution": "Some of these results are doubtful; see the notes after them.", "first": {"name": "WSi2N4", "formula": "WSi2N4", "structure_type": "seven planes, like MoSi₂N₄", "edges_against_the_facing_vacuum_eV": {"r2SCAN": {"valence": -5.199, "conduction": -2.913}, "HSE06": {"valence": -5.583, "conduction": -2.824}, "HSE06_with_spin_orbit_shift": {"valence": -5.598, "conduction": -2.868}}, "edges_in_this_cell's_zone": ["Γ", "K"], "gap_eV": 2.73, "least_direct_gap_eV": 2.76, "vacuum_rise_from_far_to_facing_side_eV": 0.0, "before_relaxing": {"symbols": ["N", "Si", "N", "W", "N", "Si", "N"], "cell": [[2.9484, 0.0, 0.0], [-1.4742, 2.553389, 0.0], [0.0, 0.0, 21.318539]], "positions": [[1.4742, 0.85113, 7.0], [0.0, 1.70226, 7.643982], [0.0, 1.70226, 9.463982], [0.0, 0.0, 10.659269], [0.0, 1.70226, 11.854557], [0.0, 1.70226, 13.674557], [1.4742, 0.85113, 14.318539]]}, "relaxed": {"symbols": ["N", "Si", "N", "W", "N", "Si", "N"], "cell": [[2.895136, 0.0, 0.0], [-1.447568, 2.507261, 0.0], [0.0, 0.0, 20.969224]], "positions": [[1.447568, 0.835754, 7.0], [0.0, 1.671507, 7.492922], [0.0, 1.671507, 9.227917], [0.0, -0.0, 10.484612], [0.0, 1.671507, 11.741307], [0.0, 1.671507, 13.476302], [1.447568, 0.835754, 13.969224]]}}, "second": {"name": "ZrSe3", "formula": "ZrSe3", "structure_type": "chains of trigonal prisms, like ZrSe₃", "edges_against_the_facing_vacuum_eV": {"r2SCAN": {"valence": -5.631, "conduction": -4.781}, "HSE06": {"valence": -5.872, "conduction": -4.564}, "HSE06_with_spin_orbit_shift": {"valence": -5.779, "conduction": -4.558}}, "edges_in_this_cell's_zone": ["Γ", "0.58 Å⁻¹ from Γ"], "gap_eV": 1.222, "least_direct_gap_eV": 1.316, "vacuum_rise_from_far_to_facing_side_eV": 0.0, "before_relaxing": {"symbols": ["Zr", "Se", "Se", "Se", "Zr", "Se", "Se", "Se"], "cell": [[3.77, 0.0, 0.0], [0.0, 5.41, 0.0], [0.0, 0.0, 20.20238]], "positions": [[2.8275, 0.740069, 8.630233], [0.9425, 1.890623, 7.0], [2.8275, 3.430398, 9.604625], [0.9425, 4.950692, 7.056215], [0.9425, 3.436459, 11.572147], [0.9425, 0.74613, 10.597755], [2.8275, 2.285904, 13.20238], [2.8275, 4.635835, 13.146165]]}, "relaxed": {"symbols": ["Zr", "Se", "Se", "Se", "Zr", "Se", "Se", "Se"], "cell": [[3.763781, 0.0, 0.0], [0.0, 5.453173, 0.0], [0.0, 0.0, 20.240007]], "positions": [[2.822836, 0.739144, 8.64573], [0.940945, 1.901928, 7.0], [2.822836, 3.465939, 9.609542], [0.940945, 5.005818, 7.026639], [0.940945, 3.470714, 11.594277], [0.940945, 0.743919, 10.630465], [2.822836, 2.307929, 13.240007], [2.822836, 4.657212, 13.213368]]}}, "alignment": "type II, with electrons in ZrSe₃ and holes in WSi₂N₄, 1.13 eV apart", "barriers_from_first_into_second_eV": {"electron": -1.601, "hole": 0.093}, "stack": {"principal_strains": [[0.0282, -0.013], [0.0135, -0.026]], "spacing_A": 3.41, "rigid_binding_meV_per_A2": 18.35, "rise_of_second_sheet_by_the_dipole_eV": 0.088, "before_relaxing": {"symbols": ["N", "Si", "N", "W", "N", "Si", "N", "N", "Si", "N", "W", "N", "Si", "N", "N", "Si", "N", "W", "N", "Si", "N", "N", "Si", "N", "W", "N", "Si", "N", "N", "Si", "N", "W", "N", "Si", "N", "N", "Si", "N", "W", "N", "Si", "N", "N", "Si", "N", "W", "N", "Si", "N", "N", "Si", "N", "W", "N", "Si", "N", "N", "Si", "N", "W", "N", "Si", "N", "N", "Si", "N", "W", "N", "Si", "N", "N", "Si", "N", "W", "N", "Si", "N", "Zr", "Se", "Se", "Se", "Zr", "Se", "Se", "Se", "Zr", "Se", "Se", "Se", "Zr", "Se", "Se", "Se", "Zr", "Se", "Se", "Se", "Zr", "Se", "Se", "Se", "Zr", "Se", "Se", "Se", "Zr", "Se", "Se", "Se"], "cell": [[7.593974, 0.0, 0.0], [0.275936, 10.671449, 0.0], [0.0, 0.0, 30.341231]], "positions": [[4.129451, 8.407808, 7.0], [5.246607, 7.1143, 7.492922], [5.246607, 7.1143, 9.227917], [5.748656, 8.731185, 10.484612], [5.246607, 7.1143, 11.741307], [5.246607, 7.1143, 13.476302], [4.129451, 8.407808, 13.969224], [4.744557, 5.497413, 7.0], [5.861713, 4.203904, 7.492922], [5.861713, 4.203904, 9.227917], [6.363762, 5.82079, 10.484612], [5.861713, 4.203904, 11.741307], [5.861713, 4.203904, 13.476302], [4.744557, 5.497413, 13.969224], [5.359663, 2.587018, 7.0], [6.476819, 1.293509, 7.492922], [6.476819, 1.293509, 9.227917], [6.978868, 2.910395, 10.484612], [6.476819, 1.293509, 11.741307], [6.476819, 1.293509, 13.476302], [5.359663, 2.587018, 13.969224], [1.393091, 9.37794, 7.0], [2.510247, 8.084431, 7.492922], [2.510247, 8.084431, 9.227917], [3.012296, 9.701317, 10.484612], [2.510247, 8.084431, 11.741307], [2.510247, 8.084431, 13.476302], [1.393091, 9.37794, 13.969224], [2.008197, 6.467544, 7.0], [3.125353, 5.174036, 7.492922], [3.125353, 5.174036, 9.227917], [3.627402, 6.790922, 10.484612], [3.125353, 5.174036, 11.741307], [3.125353, 5.174036, 13.476302], [2.008197, 6.467544, 13.969224], [2.623303, 3.557149, 7.0], [3.740459, 2.263641, 7.492922], [3.740459, 2.263641, 9.227917], [4.242508, 3.880527, 10.484612], [3.740459, 2.263641, 11.741307], [3.740459, 2.263641, 13.476302], [2.623303, 3.557149, 13.969224], [3.238409, 0.646754, 7.0], [4.631501, 10.024695, 7.492922], [4.631501, 10.024695, 9.227917], [4.857614, 0.970132, 10.484612], [4.631501, 10.024695, 11.741307], [4.631501, 10.024695, 13.476302], [3.238409, 0.646754, 13.969224], [6.865811, 7.437676, 7.0], [0.388993, 6.144168, 7.492922], [0.388993, 6.144168, 9.227917], [0.891042, 7.761054, 10.484612], [0.388993, 6.144168, 11.741307], [0.388993, 6.144168, 13.476302], [6.865811, 7.437676, 13.969224], [7.480917, 4.527281, 7.0], [1.004099, 3.233773, 7.492922], [1.004099, 3.233773, 9.227917], [1.506148, 4.850659, 10.484612], [1.004099, 3.233773, 11.741307], [1.004099, 3.233773, 13.476302], [7.480917, 4.527281, 13.969224], [0.502049, 1.616886, 7.0], [1.619205, 0.323378, 7.492922], [1.619205, 0.323378, 9.227917], [2.121254, 1.940263, 10.484612], [1.619205, 0.323378, 11.741307], [1.619205, 0.323378, 13.476302], [0.502049, 1.616886, 13.969224], [6.250705, 10.348071, 7.0], [7.36786, 9.054563, 7.492922], [7.36786, 9.054563, 9.227917], [0.0, 0.0, 10.484612], [7.36786, 9.054563, 11.741307], [7.36786, 9.054563, 13.476302], [6.250705, 10.348071, 13.969224], [3.176441, 0.893225, 21.695501], [1.307366, 2.030965, 23.341231], [3.24543, 3.561291, 20.731689], [1.385896, 5.068004, 23.314592], [1.347057, 3.565963, 18.746954], [1.278068, 0.897897, 19.710766], [3.216132, 2.428222, 17.101224], [3.27557, 4.726907, 17.127863], [3.314409, 6.228949, 21.695501], [1.445334, 7.366689, 23.341231], [3.383398, 8.897015, 20.731689], [1.523864, 10.403729, 23.314592], [1.485025, 8.901687, 18.746954], [1.416036, 6.233621, 19.710766], [3.3541, 7.763946, 17.101224], [3.413538, 10.062631, 17.127863], [6.973428, 0.893225, 21.695501], [5.104353, 2.030965, 23.341231], [7.042417, 3.561291, 20.731689], [5.182883, 5.068004, 23.314592], [5.144044, 3.565963, 18.746954], [5.075055, 0.897897, 19.710766], [7.013119, 2.428222, 17.101224], [7.072557, 4.726907, 17.127863], [7.111396, 6.228949, 21.695501], [5.242321, 7.366689, 23.341231], [7.180385, 8.897015, 20.731689], [5.320851, 10.403729, 23.314592], [5.282012, 8.901687, 18.746954], [5.213023, 6.233621, 19.710766], [7.151087, 7.763946, 17.101224], [7.210525, 10.062631, 17.127863]]}, "relaxed": {"symbols": ["N", "Si", "N", "W", "N", "Si", "N", "N", "Si", "N", "W", "N", "Si", "N", "N", "Si", "N", "W", "N", "Si", "N", "N", "Si", "N", "W", "N", "Si", "N", "N", "Si", "N", "W", "N", "Si", "N", "N", "Si", "N", "W", "N", "Si", "N", "N", "Si", "N", "W", "N", "Si", "N", "N", "Si", "N", "W", "N", "Si", "N", "N", "Si", "N", "W", "N", "Si", "N", "N", "Si", "N", "W", "N", "Si", "N", "N", "Si", "N", "W", "N", "Si", "N", "Zr", "Se", "Se", "Se", "Zr", "Se", "Se", "Se", "Zr", "Se", "Se", "Se", "Zr", "Se", "Se", "Se", "Zr", "Se", "Se", "Se", "Zr", "Se", "Se", "Se", "Zr", "Se", "Se", "Se", "Zr", "Se", "Se", "Se"], "cell": [[7.593974, 0.0, 0.0], [0.275936, 10.671449, 0.0], [0.0, 0.0, 30.576651]], "positions": [[4.15526, 8.406808, 7.000993], [5.251995, 7.113872, 7.484493], [5.226872, 7.115705, 9.220081], [5.720513, 8.732569, 10.469552], [5.226228, 7.115082, 11.71761], [5.251871, 7.113516, 13.452135], [4.157717, 8.40771, 13.932727], [4.770626, 5.495955, 7.001547], [5.8679, 4.20347, 7.484382], [5.842703, 4.204852, 9.219963], [6.334588, 5.822023, 10.469511], [5.842175, 4.204584, 11.718568], [5.867448, 4.203439, 13.453505], [4.771672, 5.496369, 13.938315], [5.38598, 2.58554, 7.001041], [6.483165, 1.29316, 7.483716], [6.4585, 1.294102, 9.219547], [6.950314, 2.911349, 10.468763], [6.457966, 1.295087, 11.720026], [6.482244, 1.292983, 13.456278], [5.385347, 2.586708, 13.939166], [1.418881, 9.376607, 7.00156], [2.515977, 8.084179, 7.484801], [2.490965, 8.085676, 9.220413], [2.984101, 9.702196, 10.469988], [2.49044, 8.085672, 11.721229], [2.516239, 8.083945, 13.457729], [1.41911, 9.375997, 13.942381], [2.034005, 6.466825, 7.001096], [3.130622, 5.173719, 7.484266], [3.105812, 5.175353, 9.219894], [3.597732, 6.792386, 10.470023], [3.105544, 5.175888, 11.720774], [3.130024, 5.174109, 13.457852], [2.032512, 6.466491, 13.939903], [2.649833, 3.555548, 7.000255], [3.746534, 2.262786, 7.484535], [3.72222, 2.264695, 9.219895], [4.213405, 3.882163, 10.469769], [3.722746, 2.265103, 11.719034], [3.745984, 2.263102, 13.455325], [2.647485, 3.555295, 13.932763], [3.264341, 0.645411, 7.00094], [4.637038, 10.024358, 7.484469], [4.612774, 10.025273, 9.21986], [4.82991, 0.971525, 10.469244], [4.613298, 10.025571, 11.717284], [4.637434, 10.025088, 13.451952], [3.265017, 0.64552, 13.931172], [6.891665, 7.436794, 7.001171], [0.394875, 6.144304, 7.484473], [0.369767, 6.145718, 9.219939], [0.862713, 7.762839, 10.469816], [0.370888, 6.145347, 11.716798], [0.39559, 6.143082, 13.450906], [6.891688, 7.435043, 13.926356], [7.507377, 4.525947, 7.000723], [1.010291, 3.232994, 7.483081], [0.985391, 3.233998, 9.219079], [1.477742, 4.851505, 10.46906], [0.985356, 3.233004, 11.716498], [1.010053, 3.230851, 13.450507], [7.508794, 4.523896, 13.927421], [0.528588, 1.615083, 7.0], [1.625308, 0.322311, 7.48449], [1.600757, 0.323643, 9.22001], [2.093851, 1.940484, 10.469476], [1.600721, 0.322594, 11.719518], [1.625215, 0.322122, 13.455167], [0.529305, 1.613839, 13.935371], [6.276444, 10.34715, 7.001173], [7.373046, 9.054676, 7.484771], [7.349149, 9.055769, 9.220381], [7.565955, 0.001362, 10.46996], [7.349931, 9.05622, 11.719307], [7.374206, 9.053545, 13.453634], [6.27561, 10.34667, 13.933771], [3.176868, 0.894682, 21.942554], [1.289812, 2.055111, 23.576464], [3.245915, 3.562327, 20.943267], [1.405589, 5.048735, 23.551157], [1.347149, 3.565401, 18.961569], [1.278382, 0.897622, 19.960587], [3.23671, 2.402625, 17.326951], [3.253487, 4.744174, 17.346942], [3.314539, 6.230264, 21.942993], [1.427612, 7.390539, 23.576481], [3.385739, 8.898163, 20.945181], [1.543795, 10.384842, 23.551042], [1.487231, 8.902507, 18.966185], [1.416164, 6.232082, 19.96151], [3.369768, 7.736441, 17.335996], [3.399762, 10.078123, 17.346103], [6.973741, 0.894577, 21.943401], [5.086309, 2.055144, 23.576275], [7.043417, 3.561691, 20.944326], [5.202426, 5.04876, 23.550957], [5.144348, 3.566224, 18.962487], [5.075806, 0.897495, 19.960605], [7.032577, 2.407879, 17.328556], [7.046762, 4.752352, 17.365376], [7.111452, 6.230181, 21.943476], [5.224443, 7.390577, 23.576651], [7.181214, 8.898505, 20.946097], [5.340431, 10.384874, 23.551102], [5.283583, 8.902977, 18.963341], [5.213295, 6.233347, 19.96134], [7.174552, 7.740113, 17.34588], [7.20016, 10.08492, 17.358244]]}}, "notes_on_the_results": {"warnings": ["One barrier is too near zero for this method to settle the type of alignment."]}, "run_times": ["r²SCAN+rVV10 relaxation of a free sheet in VASP, on 11×11 k-points (7 atoms): 219 s on 16 vCPUs (AMD EPYC).", "r²SCAN and HSE06 bands of a free sheet in VASP, on 18×18 k-points (7 atoms): 476 s on 16 vCPUs (Intel Xeon).", "r²SCAN bands of a free sheet with spin–orbit coupling in VASP, on 36×36 k-points (7 atoms): 925 s on 16 vCPUs (AMD EPYC).", "r²SCAN+rVV10 relaxation of a free sheet in VASP, on 9×6 k-points (8 atoms): 1,345 s on 16 vCPUs (Intel Xeon).", "r²SCAN and HSE06 bands of a free sheet in VASP, on 12×10 k-points (8 atoms): 1,225 s on 60 vCPUs (Intel Xeon).", "r²SCAN bands of a free sheet with spin–orbit coupling in VASP, on 12×10 k-points (8 atoms): 183 s on 60 vCPUs (Intel Xeon).", "r²SCAN+rVV10 search for the stack's spacing in VASP, on 3×2 k-points (109 atoms): 2,351 s on 16 vCPUs (Intel Xeon).", "r²SCAN+rVV10 relaxation of the stack in VASP, on 3×2 k-points, 2 runs (109 atoms): 1,402 to 4,867 s each on 16 vCPUs (AMD EPYC).", "r²SCAN+rVV10 energy and dipole of the stack in VASP, on 3×2 k-points (109 atoms): 1,012 s on 16 vCPUs (AMD EPYC).", "r²SCAN+rVV10 energy and dipole of the stack's lower sheet in VASP, on 3×2 k-points (77 atoms): 954 s on 16 vCPUs (AMD EPYC).", "r²SCAN+rVV10 energy and dipole of the stack's upper sheet in VASP, on 3×2 k-points (32 atoms): 907 s on 16 vCPUs (AMD EPYC)."]}